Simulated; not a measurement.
{"formula": "Al2Ge2O7", "space_group": "C2/m", "property": "band gap under pressure", "method": {"name": "r²SCAN, from cells of slightly less and more volume with the shape and atoms relaxed, at 0 K", "program": "dft", "known_error": "In our tests of r²SCAN on nine mostly stiff crystals without moments, the gap's dE/d ln V was on average 1.0 eV from the measured one and its dE/dP 7 meV per GPa, though a soft crystal's error per GPa can be many times that."}, "notes": ["The remaining notes are on the crystal's structure and ground state.", "The gap in r²SCAN is typically 20 to 30% too narrow, by our tests."], "values": {"gap_slope_with_pressure_meV_per_GPa": 43.8, "gap_slope_with_log_volume_eV": -8.08, "least_direct_gap_slope_with_log_volume_eV": -8.06, "hydrostatic_bulk_modulus_GPa": 185}, "structure": {"cell": {"a": 5.969, "b": 8.294, "c": 4.853, "beta": 102.15}, "sites": [["Al", "4g", 0, 0.3116, 0], ["Ge", "4i", 0.25, 0, 0.39], ["O", "2c", 0, 0, 0.5], ["O", "4i", 0.43, 0, 0.7416], ["O", "8j", 0.2336, 0.1797, 0.1958]], "relaxed_in": "r²SCAN", "starting_structure": "a calculated one from the Open Quantum Materials Database"}, "ground_state": {"method": "r²SCAN", "program": "dft", "energy_above_hull_meV_per_atom": 123, "band_gap_eV": 4.58, "magnetic_order": "none"}, "notes_on_the_results": {"notes": ["With 2% less and more volume (steps of 0.02 in ln V), and the shape and atoms relaxed, the pressure changes by +3.84 and −3.54 GPa, which is a bulk modulus of 185 GPa. Each 1% of volume changes a by 0.21%, b by 0.45% and c by 0.33%, and the angles too.", "The r²SCAN gap changes by +161 meV when squeezed and by −163 meV when stretched, so dE/d ln V is −8.08 eV and dE/dP is 43.8 meV per GPa.", "The least direct gap changes by +160 meV when squeezed and by −162 meV when stretched, so its dE/d ln V is −8.06 eV and its dE/dP is 43.6 meV per GPa.", "The remaining notes are on the crystal's structure and ground state.", "Another structure of this formula, a measured one (COD 1001676) in space group C2/c, lies 95 meV per atom below the crystal."]}, "run_times": {"this_property": ["r²SCAN relaxation in a fixed cell, 9 runs (11 atoms, 360 k-points): from 9 s (3 steps) to 17 s (5 steps) on 16 vCPUs (AMD EPYC), summing to 1.9 min.", "r²SCAN single point with band energies, 3 runs (11 atoms, 80 k-points): from 10 s (bands at 74 k-points) to 12 s (bands at 78 k-points) on 4 vCPUs (AMD EPYC), summing to 33 s.", "Together these used 33 vCPU-minutes."]}}